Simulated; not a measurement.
{"step": "RhH(PF3)3* → RhH(PF3)2* + PF3*", "face": "MnP-type RhSi(011)", "about": "Part of a network of reactions for the thermal atomic layer deposition of RhSi on itself. The slab was cut from the crystal at rev-vdW-DF2's lattice (a = 5.570, b = 3.107, c = 6.393 Å), and is 7.0 Å thick, with its lowest 50% of atoms held and Si outermost. In rev-vdW-DF2 it had the lowest surface energy of 38 endings of 9 low-index faces that aren't polar, each in its smallest cell, at chemical potentials midway between those of the film's equilibria with its two neighbouring solids. In rev-vdW-DF2's tests of this slab with Cl, CO and an adatom, a finer k-mesh than the energies' moved an energy of adsorption by up to 0.02 eV (1.2%), and more held layers by 0.05 eV (3.8%), where the percentages are of those energies' mean size. The film is taken to be this form of the crystal, though it may grow in another, or be amorphous.", "method": "Plane-wave PAW DFT in our DFT code. rev-vdW-DF2 made the structures and vibrations, from starts that learned potentials proposed, and r²SCAN+rVV10, optB88-vdW and RPBE are single points on those structures. optB88-vdW is close kin to rev-vdW-DF2, so their agreement shows little, and RPBE has no dispersion, so it binds large fragments too weakly. A star marks what is adsorbed. Each fragment is alone in its cell on a clean face, where a film that grows is crowded and rough. Energies are electronic, with no zero-point energy unless they say so. The slab is Rh48Si48, with its lowest 48 atoms held, in a cell of 1.58 nm² by 25 Å, with a dipole correction. Its k-mesh is 2×2 shifted for structures and 2×2 shifted for energies, which are extrapolated from a Gaussian smearing of 0.2 eV. Each energy had a search for lower electronic states. rev-vdW-DF2's also tested for a magnet, and the other methods have spin only where it found one. Wavenumbers are with the slab held still, so by the reduced mass the stretch of a bond to one of its atoms is too low, by up to about half where that atom is much the lighter. Reactants and products are each at their lowest found, and apart, from runs that aren't among those timed here. Atoms count as bonded within 1.22 times the sum of their covalent radii plus 0.1 Å, and hollows of different stacking aren't told apart.", "search": "The learned potential PET-MAD began 18 scans and 40 guesses with the bonds half made, and refined the lowest, which it also tried at 24 other places. Another learned potential climbed from 32 copies of the lowest tops. DFT tried 2 of the lowest paths, and a lower one may exist. Moves between sites and conformers are taken to be faster than the step. One calculator jumped between all these structures, which is the likely cause of any warning on its trajectory's energy.", "known_errors": ["Against 15 barriers of small molecules on Ru, Rh, Ir and NiAl, derived from measurements (three are those of functionals that match molecular beams, one of them RPBE), the mean absolute error was 0.41 eV (46% of the mean size) in rev-vdW-DF2, 0.50 (55%) in r²SCAN+rVV10, 0.35 (39%) in optB88-vdW and 0.16 (18%) in RPBE. On average rev-vdW-DF2 put the 7 from the gas 0.56 eV (77%) too low, the 5 splittings on the surface 0.29 eV (31%) too low and the 3 recombinations 0.28 eV (22%) too high. In rev-vdW-DF2, 29 differences between them of over 0.2 eV (0.87 on average) were 58% off, and 86% had the right sign. So rev-vdW-DF2 missed our pass mark (0.2 eV and 25%, with differences under 50% off and 85% right in sign). RPBE met it. Trends between faces are barely tested. No measured case had a halogen, a precursor or a large ligand, or was on Mo or a silicide.", "In all 26 whole reactions that were checked against tabulated enthalpies (of metal halides, carbonyls and RuO₄), all four methods put the way from the gaseous precursor to the film too far uphill, by a mean 1.6 to 1.9 eV a molecule (47% to 57% of the mean size). Their spread doesn't show this error, and how it's shared among the steps is unknown.", "A random 162 steps were searched again on PET-MAD alone, about three times as hard and from another seed. In rev-vdW-DF2 its top was over 0.1 eV lower (about 14% of a typical barrier) in 24, and that much higher in 11. Only 10 of the lower ones were converged saddles that lead to the products, and those were at most 0.5 eV lower.", "As a test of the program alone, VASP made r²SCAN+rVV10 single points on the same structures for 1099 steps of smaller fragments without spin. Its barriers differed from our DFT code's by a mean 0.004 eV (0.6% of their mean size), and by at most 0.03."], "outcome": "The top is a saddle that was converged on DFT's forces, with a negative curvature along its mode. DFT relaxations from its two sides gave the structures before and after it. Those could stop at 0.05 eV/Å, so either may be a shelf and no true minimum. The Rh–P distance is already 3.05 Å in the minimum before this saddle, which is past what counts as a bond. DFT also followed that first stretch, and its top lies 0.12 eV lower in rev-vdW-DF2.", "top_above_the_reactants_eV": {"rev-vdW-DF2": 0.32, "r²SCAN+rVV10": 0.37, "optB88-vdW": 0.34, "RPBE": 0.47, "range": "0.15 eV, 40% of their mean size (0.05 eV without RPBE)"}, "reaction_energy_eV": {"rev-vdW-DF2": -0.58, "r²SCAN+rVV10": -0.6, "optB88-vdW": -0.58, "RPBE": -0.67, "range": "0.09 eV, 15% of their mean size (0.02 eV without RPBE)", "signs": "agree"}, "rates": {"about": "By transition-state theory, at kT/h over the highest in free energy of the top and the two sides, with no tunnelling, diffusion or count of equivalent paths. Where two fragments meet, a constant is per site, and is to be multiplied by both coverages. The adsorbate's atoms vibrate harmonically on a rigid slab, with imaginary modes and those under 50 cm⁻¹ raised to that, which understates the entropy of what is loosely bound.", "°C": [200, 300, 400], "forward": {"rev-vdW-DF2_zero_point_change_to_the_top_eV": -0.02, "rev-vdW-DF2_prefactor_over_the_top_at_300_°C_per_s": "9.0e+11", "log10_rate_constant_per_s": {"rev-vdW-DF2": [8.8, 9.4, 9.8], "r²SCAN+rVV10": [8.2, 8.9, 9.3], "optB88-vdW": [8.5, 9.1, 9.5], "RPBE": [7.1, 8.0, 8.6], "range": [1.7, 1.4, 1.2], "range_without_RPBE": [0.6, 0.5, 0.5]}}, "backward": {"rev-vdW-DF2_zero_point_change_to_the_top_eV": -0.04, "rev-vdW-DF2_prefactor_over_the_top_at_300_°C_per_s": "1.3e+12", "log10_rate_constant_per_s": {"rev-vdW-DF2": [3.0, 4.6, 5.7], "r²SCAN+rVV10": [2.2, 3.9, 5.2], "optB88-vdW": [2.7, 4.3, 5.5], "RPBE": [0.4, 2.4, 3.9], "range": [2.6, 2.2, 1.8], "range_without_RPBE": [0.8, 0.7, 0.5]}}}, "in_rev-vdW-DF2": {"apart": {"RhH(PF3)3*": "Rh to 2 Rh and 2 Si; H to 1 Rh", "RhH(PF3)2*": "Rh to 2 Rh and 2 Si; H to 1 Si", "PF3*": "P to 1 Rh"}, "along_the_path": {"before": {"eV_against_the_top_on_the_structures_mesh": -0.23, "parting_Rh1–P7_Å": 3.05, "bonded": "Rh to 2 Rh and 2 Si; P to 1 Rh; H to 1 Rh"}, "top": {"eV_against_the_top_on_the_structures_mesh": 0.0, "parting_Rh1–P7_Å": 3.63, "bonded": "Rh to 2 Rh and 2 Si; P to 2 Rh; H to 1 Rh"}, "after": {"eV_against_the_top_on_the_structures_mesh": -0.31, "parting_Rh1–P7_Å": 4.09, "bonded": "Rh to 2 Rh and 2 Si; P to 1 Rh; H to 1 Rh"}}, "at_the_top": {"bonds_to_the_slab_Å": {"Rh1–Si(s)": [2.44, 2.54], "Rh1–Rh(s)": [2.78, 3.0], "P7–Rh(s)": [2.42, 2.44], "H14–Rh(s)": [1.9]}, "own_bonds_Å": {"Rh1–P3": 2.21, "F2–P3": 1.58, "P3–F4": 1.58, "P3–F5": 1.58, "F6–P7": 1.61, "P7–F8": 1.58, "P7–F9": 1.63, "Rh1–P11": 2.21, "F10–P11": 1.58, "P11–F12": 1.59, "P11–F13": 1.58, "Rh1–H14": 1.71}, "bader_charge_e": -0.42, "bader_charges_e": {"Rh1": -0.23, "F2": -0.8, "P3": 2.41, "F4": -0.8, "F5": -0.79, "F6": -0.8, "P7": 2.28, "F8": -0.81, "F9": -0.8, "F10": -0.79, "P11": 2.38, "F12": -0.81, "F13": -0.79}, "work_function_eV": {"clean": 4.84, "with_it": 5.28}, "d_band_centre_of_the_bonded_atoms_when_clean_eV": -2.06, "largest_move_of_a_slab_atom_Å": 0.19, "wavenumbers_cm-1": "47i 23 31 34 35 44 48 77 81 83 86 127 149 166 176 178 201 203 214 254 282 310 337 348 352 358 372 479 481 491 589 673 706 755 786 797 806 814 818 827 856 1276", "structure_Å": "Rh1 0.00 0.00 1.75; F2 -1.77 -2.30 3.36; P3 -0.32 -1.73 3.09; F4 0.40 -3.10 2.77; F5 0.13 -1.60 4.59; F6 -2.73 0.75 2.59; P7 -3.10 1.87 1.49; F8 -2.30 3.06 2.17; F9 -4.52 2.10 2.26; F10 1.45 0.91 4.54; P11 1.10 1.39 3.08; F12 2.57 1.82 2.66; F13 0.56 2.83 3.46; H14 1.28 -0.63 0.82; Rh(s) 0.69 -0.19 -0.93; Rh(s) -1.96 0.83 -0.37; Si(s) -1.24 -1.40 0.18; Si(s) 0.13 1.96 0.15; Rh(s) -3.94 2.76 -0.63"}}, "run_times": ["a search for a fragment's poses with the learned potential PET-MAD (110 atoms): 460 s on 16 vCPUs (AMD EPYC).", "a search for a step's saddles with the learned potential PET-MAD (110 atoms): 1,184 s on 16 vCPUs (AMD EPYC).", "rev-vdW-DF2 search for a saddle and its ends in our DFT code, with the learned potential PET-MAD choosing the steps, 2 runs (110 atoms): 915 to 1,200 s each on 16 vCPUs (AMD EPYC).", "rev-vdW-DF2 relaxation of a slab in our DFT code (96 atoms): 34 s on 16 vCPUs (AMD EPYC).", "rev-vdW-DF2 single point on a slab in our DFT code, with a search for lower electronic states, 3 runs (96 to 110 atoms): 30 to 275 s each on 16 vCPUs (AMD EPYC).", "r²SCAN+rVV10 single point on a slab in our DFT code, with a search for lower electronic states, 2 runs (96 to 110 atoms): 138 to 147 s each on 16 vCPUs (AMD EPYC).", "optB88-vdW single point on a slab in our DFT code, with a search for lower electronic states, 2 runs (96 to 110 atoms): 26 to 39 s each on 16 vCPUs (AMD EPYC).", "RPBE single point on a slab in our DFT code, with a search for lower electronic states, 2 runs (96 to 110 atoms): 19 to 30 s each on 16 vCPUs (AMD EPYC).", "searches for saddles and their ends with a learned potential, and not DFT (110 atoms): 53 s on one shared H100.", "rev-vdW-DF2 force constants of an adsorbate by finite differences in our DFT code, 3 runs (110 atoms): 444 to 565 s each on 16 vCPUs (AMD EPYC)."]}